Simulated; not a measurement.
{"formula": "BeGeN2", "space_group": "Pna2_1", "property": "point defect", "of": {"defect": "interstitial H"}, "method": {"name": "DD-RSH-CAM supercell at one k-point, with the atoms held where r²SCAN left them after a search in PBEsol, and corrected for its size", "program": "VASP 6.6.1, with our DFT code for the band gap and the permittivities, and pydefect 0.10.1 for the correction", "known_error": "Hydrogen's levels were 0.13 eV from measured ones on average in eight semiconductors, though in wide gaps it came out deep where a shallow state is also seen."}, "notes": ["Charges from +1 to −1 were calculated, in a supercell of 128 atoms whose images lie 11.3 Å apart. There, at one mean-value k-point, away from Γ, VASP relaxed twelve defect structures with PBEsol, and then, with r²SCAN, the best at each charge that the defect held. A relaxation stops, often at its first step in the second functional, once it is predicted to gain under 4 meV more in the first or 8 meV in the second, and that gain is counted. One that runs out of steps may have up to 50 meV left. The size correction (after Kumagai and Oba) uses a static permittivity of 8.6 to 9.8 by axis.", "VASP then ran DD-RSH-CAM on four of the defect's structures and on the perfect cell, with the atoms held. Those are the states that were stable in r²SCAN or might become so, and the hybrid hasn't tested any other charge. The valence-band top is the perfect cell's highest level, moved by r²SCAN's step from its k-point to the true top, and the gap of 5.7 eV is DD-RSH-CAM's by our DFT code. DD-RSH-CAM's share of exact exchange falls from 100% at short range to 20% at long range, which is the inverse of the crystal's electronic permittivity, and is half way between at 0.3 Å.", "Only its likeliest places were calculated, so a lower one may have been missed. Only the nearest neighbours are listed, so longer bonds may be left out.", "The remaining notes are on the crystal's structure and ground state.", "The gap in r²SCAN is typically 20 to 30% too narrow, by our tests."], "structure": {"cell": {"a": 5.144, "b": 5.906, "c": 4.838}, "sites": [["Be", "4a", 0.0803, 0.1251, 0], ["Ge", "4a", 0.09, 0.6246, -0.0002], ["N", "4a", 0.0739, 0.1171, 0.366], ["N", "4a", 0.0892, 0.6326, 0.3856]], "relaxed_in": "r²SCAN", "starting_structure": "a calculated one from the Materials Project"}, "values": {"host_band_gap_eV": 5.67, "stable_charges": [1, -1], "transition_levels": [{"charges": "+1/-1", "above_valence_band_eV": 3.83, "below_conduction_band_eV": 1.84}]}, "ground_state": {"method": "r²SCAN", "program": "our DFT code", "energy_above_hull_meV_per_atom": 0, "magnetic_order": "none"}, "notes_on_the_results": {"notes": ["As the Fermi level rises through the gap, the defect's charge goes from +1 to −1. (+1/−1) lies 3.83 eV above the valence-band top and 1.84 eV below the conduction-band bottom. It takes more than one electron at once (negative U), and there the charge 0 lies 1.10 eV higher.", "Counting from the valence-band top, the study from r²SCAN's energies, in HSE06's gap of 5.0 eV, has (+1/−1) at 3.29 eV. That puts (+1/−1) 1.74 eV below HSE06's conduction-band bottom.", "At a charge of +1, it has 1 N at 1.01 Å. At a charge of −1, it has 2 Ge at 1.65 to 1.68 Å and 1 Be at 1.84 Å."]}, "run_times": {"this_property": ["Our DFT code, r²SCAN DFPT permittivity and Born charges with their ground state (16 atoms, 72 k-points, further k-points of its own for the field's response): 12 s on 16 vCPUs (AMD EPYC).", "Our DFT code, RPA@r²SCAN dielectric matrix at one q-point with its ground state (16 atoms, 4 k-points, 1,319 empty bands, 150 eV screening cutoff): 30 s on 16 vCPUs (AMD EPYC).", "Our DFT code, DD-RSH-CAM single point (16 atoms, 36 k-points): 27 s on 16 vCPUs (AMD EPYC).", "Our DFT code, r²SCAN single point (16 atoms, 72 k-points): 6 s on 4 vCPUs (AMD EPYC).", "Our DFT code, HSE06 single point (16 atoms, 36 k-points): 20 s on 16 vCPUs (AMD EPYC).", "Our DFT code, r²SCAN single point with band energies (16 atoms, 128 k-points, bands at 4 k-points): 9 s on 4 vCPUs (AMD EPYC).", "Our DFT code, r²SCAN DFPT Γ-point phonons, permittivity and Born charges with their ground state (16 atoms, 72 k-points, further k-points of its own for the field's response): 29 s on 16 vCPUs (AMD EPYC).", "pydefect, finite-size charge corrections, 21 runs: 2 to 6 s each on 4 vCPUs (AMD EPYC), summing to 67 s.", "Its runs, timed or not, include those on the perfect crystal, and the semilocal search for the defect's structures."]}}